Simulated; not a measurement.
{"material": "Pt(111) on V-ended VB₂(0001) (aluminium diboride structure)", "family": "metal films on ceramics with which they would react", "design": {"metal": "Pt(111)", "substrate": "VB2(0001):V"}, "interface": "Pt(111) on V-ended VB₂(0001) (aluminium diboride structure)", "metal_structure": "fcc", "model": "A clean film on a clean face, at 0 K. It is strained to a common cell with at least six of its atoms to a layer, and never to a smaller one or a multiple of that, even where the two lattices match, so it usually meets the face at many different sites. The work of adhesion is the work to part them, or twice the metal's surface energy if that is less. The contact angle follows from it by the Young–Dupré equation.", "method": "r²SCAN+rVV10 with PAW at 450 eV, in the DFT code. The learned potential PET-MAD searched for the face's reconstruction and the film's placing, and DFT relaxed the lowest that it found, with the ceramic's lower half held and the film's outer layers rigid. There is no dipole correction. Each material's crystal and surface energy, and an insulator's band edges, were calculated once beforehand, and aren't among this design's timed runs.", "check_against_measurements": {"summary": "This method failed its check. On 45 pairs that would react, changes in the work of adhesion were 1.3 J/m² from those of liquid drops, mostly read at second hand, where 0.45 was allowed and predicting none gives 0.94. Under half of the large changes had the right sign. The drops' works were divided by 0.78, for temperature. A real drop lies on the products of its reaction, while this film lies on the unreacted crystal. The angle was not scored, and the height and any barrier are unchecked.", "properties": {}}, "work_of_adhesion_J_per_m2": 4.2, "work_to_part_J_per_m2": 5.79, "work_to_part_before_sides_relax_J_per_m2": 6.01, "work_to_part_by_PET_MAD_J_per_m2": 5.18, "given_back_as_sides_relax_J_per_m2": {"film": 0.1, "ceramic": 0.12}, "contact_angle_degrees": 0, "metal_surface_energy_J_per_m2": 2.1, "ceramic_surface_energy_mean_of_both_faces_J_per_m2": 3.79, "first_layer_above_highest_ceramic_atom_angstrom": 2.14, "first_layer_to_nearest_ceramic_atom": {"Pt–B": {"least_angstrom": 3.52, "mean_angstrom": 3.65, "film_atoms": 12, "film_atoms_near_the_least": 12, "near_means_within_angstrom": 0.35}, "Pt–V": {"least_angstrom": 2.39, "mean_angstrom": 2.47, "film_atoms": 12, "film_atoms_near_the_least": 12, "near_means_within_angstrom": 0.35}}, "in_the_top_angstrom_of_a_cell_of_the_bare_face": "1 V", "area_angstrom2": 77.1, "film_principal_strains": [0.0342, -0.0692], "angle_as_laid_between_film_shortest_in_plane_bond_and_face_shortest_repeat_degrees": 27.5, "k_mesh": [5, 2, 1], "structure_relaxed_by_PET_MAD": {"cell_angstrom": [[0.0, 5.167, 0.0], [-14.917, 0.0, 0.0], [0.0, 0.0, 27.673]], "elements": ["B", "B", "B", "B", "B", "B", "B", "B", "B", "B", "B", "B", "B", "B", "B", "B", "B", "B", "B", "B", "V", "V", "V", "V", "V", "V", "V", "V", "V", "V", "B", "B", "B", "B", "B", "B", "B", "B", "B", "B", "B", "B", "B", "B", "B", "B", "B", "B", "B", "B", "V", "V", "V", "V", "V", "V", "V", "V", "V", "V", "B", "B", "B", "B", "B", "B", "B", "B", "B", "B", "B", "B", "B", "B", "B", "B", "B", "B", "B", "B", "V", "V", "V", "V", "V", "V", "V", "V", "V", "V", "Pt", "Pt", "Pt", "Pt", "Pt", "Pt", "Pt", "Pt", "Pt", "Pt", "Pt", "Pt", "Pt", "Pt", "Pt", "Pt", "Pt", "Pt", "Pt", "Pt", "Pt", "Pt", "Pt", "Pt", "Pt", "Pt", "Pt", "Pt", "Pt", "Pt", "Pt", "Pt", "Pt", "Pt", "Pt", "Pt", "Pt", "Pt", "Pt", "Pt", "Pt", "Pt", "Pt", "Pt", "Pt", "Pt", "Pt", "Pt"], "positions_angstrom": [[-11.934, 1.723, 5.5], [-13.425, 4.307, 5.5], [-8.95, 1.723, 5.5], [-10.442, 4.307, 5.5], [-5.967, 1.723, 5.5], [-7.458, 4.307, 5.5], [-2.983, 1.723, 5.5], [-4.475, 4.307, 5.5], [0.0, 1.723, 5.5], [-1.492, 4.307, 5.5], [-10.442, 0.862, 5.5], [-11.934, 3.446, 5.5], [-7.458, 0.862, 5.5], [-8.95, 3.446, 5.5], [-4.475, 0.862, 5.5], [-5.967, 3.446, 5.5], [-1.492, 0.862, 5.5], [-2.983, 3.446, 5.5], [-13.425, 0.862, 5.5], [-14.917, 3.446, 5.5], [-11.934, 0.0, 7.028], [-13.426, 2.584, 7.028], [-8.95, 0.0, 7.028], [-10.442, 2.584, 7.028], [-5.967, 0.0, 7.028], [-7.459, 2.584, 7.028], [-2.984, 0.0, 7.028], [-4.475, 2.584, 7.028], [-0.0, 0.0, 7.028], [-1.492, 2.584, 7.028], [-11.934, 1.722, 8.507], [-13.425, 4.306, 8.507], [-8.95, 1.722, 8.507], [-10.442, 4.306, 8.507], [-5.967, 1.722, 8.507], [-7.459, 4.306, 8.507], [-2.983, 1.722, 8.507], [-4.475, 4.306, 8.507], [0.0, 1.722, 8.507], [-1.492, 4.306, 8.507], [-10.442, 0.861, 8.507], [-11.934, 3.445, 8.507], [-7.459, 0.861, 8.507], [-8.95, 3.445, 8.507], [-4.475, 0.861, 8.507], [-5.967, 3.445, 8.507], [-1.492, 0.861, 8.507], [-2.983, 3.445, 8.507], [-13.425, 0.861, 8.507], [-0.0, 3.445, 8.507], [-11.934, 0.002, 10.005], [-13.425, 2.585, 10.002], [-8.949, 0.001, 10.005], [-10.44, 2.586, 10.005], [-5.966, -0.0, 10.003], [-7.458, 2.584, 10.007], [-2.981, -0.002, 10.005], [-4.475, 2.582, 10.005], [0.001, 0.0, 10.007], [-1.49, 2.584, 10.004], [-11.924, 1.733, 11.522], [-13.425, 4.302, 11.559], [-8.948, 1.719, 11.566], [-10.45, 4.317, 11.515], [-5.97, 1.725, 11.495], [-7.453, 4.311, 11.572], [-2.981, 1.715, 11.57], [-4.475, 4.3, 11.57], [-0.004, 1.728, 11.563], [-1.485, 4.309, 11.501], [-10.44, 0.871, 11.567], [-11.935, 3.454, 11.567], [-7.464, 0.859, 11.564], [-8.944, 3.445, 11.504], [-4.465, 0.853, 11.523], [-5.967, 3.452, 11.557], [-1.489, 0.868, 11.562], [-2.991, 3.436, 11.518], [-13.428, 0.86, 11.498], [0.006, 3.443, 11.568], [-11.971, 5.232, 12.962], [-13.388, 2.498, 12.962], [-9.003, 5.082, 12.976], [-10.394, 2.66, 12.96], [-5.928, 5.257, 12.96], [-7.443, 2.577, 12.958], [-2.931, 5.094, 12.963], [-4.518, 2.519, 12.964], [0.011, 5.176, 12.96], [-1.538, 2.669, 12.971], [-3.716, 0.753, 15.118], [-3.651, 3.334, 15.102], [-6.138, 1.848, 15.044], [-8.587, 0.707, 15.204], [-6.214, 4.408, 15.182], [-8.706, 3.273, 15.044], [-11.164, 1.802, 15.11], [-13.594, 0.721, 15.042], [-11.112, 4.39, 15.098], [-13.673, 3.324, 15.188], [-1.135, 1.846, 15.189], [-1.245, 4.449, 15.046], [-1.951, 0.627, 17.555], [-1.944, 3.212, 17.548], [-4.434, 1.942, 17.549], [-6.902, 0.62, 17.562], [-4.428, 4.522, 17.544], [-6.929, 3.199, 17.559], [-9.413, 1.929, 17.557], [-11.894, 0.614, 17.546], [-9.404, 4.511, 17.55], [-11.889, 3.201, 17.542], [-14.364, 1.935, 17.557], [-14.388, 4.524, 17.562], [-0.17, 0.632, 19.906], [-0.17, 3.216, 19.906], [-2.657, 1.924, 19.906], [-5.143, 0.632, 19.906], [-2.657, 4.508, 19.906], [-5.143, 3.216, 19.906], [-7.629, 1.924, 19.906], [-10.115, 0.632, 19.906], [-7.629, 4.508, 19.906], [-10.115, 3.216, 19.906], [-12.601, 1.924, 19.906], [-12.601, 4.508, 19.906], [-3.486, 0.632, 22.173], [-3.486, 3.216, 22.173], [-5.972, 1.924, 22.173], [-8.458, 0.632, 22.173], [-5.972, 4.508, 22.173], [-8.458, 3.216, 22.173], [-10.944, 1.924, 22.173], [-13.43, 0.632, 22.173], [-10.944, 4.508, 22.173], [-13.43, 3.216, 22.173], [-0.999, 1.924, 22.173], [-0.999, 4.508, 22.173]]}, "structure_relaxed_by_DFT": {"cell_angstrom": [[0.0, 5.167, 0.0], [-14.917, 0.0, 0.0], [0.0, 0.0, 27.673]], "elements": ["B", "B", "B", "B", "B", "B", "B", "B", "B", "B", "B", "B", "B", "B", "B", "B", "B", "B", "B", "B", "V", "V", "V", "V", "V", "V", "V", "V", "V", "V", "B", "B", "B", "B", "B", "B", "B", "B", "B", "B", "B", "B", "B", "B", "B", "B", "B", "B", "B", "B", "V", "V", "V", "V", "V", "V", "V", "V", "V", "V", "B", "B", "B", "B", "B", "B", "B", "B", "B", "B", "B", "B", "B", "B", "B", "B", "B", "B", "B", "B", "V", "V", "V", "V", "V", "V", "V", "V", "V", "V", "Pt", "Pt", "Pt", "Pt", "Pt", "Pt", "Pt", "Pt", "Pt", "Pt", "Pt", "Pt", "Pt", "Pt", "Pt", "Pt", "Pt", "Pt", "Pt", "Pt", "Pt", "Pt", "Pt", "Pt", "Pt", "Pt", "Pt", "Pt", "Pt", "Pt", "Pt", "Pt", "Pt", "Pt", "Pt", "Pt", "Pt", "Pt", "Pt", "Pt", "Pt", "Pt", "Pt", "Pt", "Pt", "Pt", "Pt", "Pt"], "positions_angstrom": [[-11.934, 1.723, 5.5], [-13.425, 4.307, 5.5], [-8.95, 1.723, 5.5], [-10.442, 4.307, 5.5], [-5.967, 1.723, 5.5], [-7.458, 4.307, 5.5], [-2.983, 1.723, 5.5], [-4.475, 4.307, 5.5], [0.0, 1.723, 5.5], [-1.492, 4.307, 5.5], [-10.442, 0.862, 5.5], [-11.934, 3.446, 5.5], [-7.458, 0.862, 5.5], [-8.95, 3.446, 5.5], [-4.475, 0.862, 5.5], [-5.967, 3.446, 5.5], [-1.492, 0.862, 5.5], [-2.983, 3.446, 5.5], [-13.425, 0.862, 5.5], [-14.917, 3.446, 5.5], [-11.934, 0.0, 7.028], [-13.426, 2.584, 7.028], [-8.95, 0.0, 7.028], [-10.442, 2.584, 7.028], [-5.967, 0.0, 7.028], [-7.459, 2.584, 7.028], [-2.984, 0.0, 7.028], [-4.475, 2.584, 7.028], [-0.0, 0.0, 7.028], [-1.492, 2.584, 7.028], [-11.934, 1.722, 8.507], [-13.425, 4.306, 8.507], [-8.95, 1.722, 8.507], [-10.442, 4.306, 8.507], [-5.967, 1.722, 8.507], [-7.459, 4.306, 8.507], [-2.983, 1.722, 8.507], [-4.475, 4.306, 8.507], [0.0, 1.722, 8.507], [-1.492, 4.306, 8.507], [-10.442, 0.861, 8.507], [-11.934, 3.445, 8.507], [-7.459, 0.861, 8.507], [-8.95, 3.445, 8.507], [-4.475, 0.861, 8.507], [-5.967, 3.445, 8.507], [-1.492, 0.861, 8.507], [-2.983, 3.445, 8.507], [-13.425, 0.861, 8.507], [0.0, 3.445, 8.507], [-11.932, 0.0, 10.013], [-13.425, 2.588, 10.013], [-8.947, 0.001, 10.017], [-10.443, 2.583, 10.017], [-5.966, -0.005, 10.013], [-7.457, 2.582, 10.013], [-2.984, -0.001, 10.018], [-4.473, 2.582, 10.014], [0.001, 0.001, 10.013], [-1.488, 2.582, 10.018], [-11.923, 1.727, 11.539], [-13.424, 4.307, 11.541], [-8.946, 1.717, 11.554], [-10.446, 4.309, 11.504], [-5.965, 1.718, 11.488], [-7.454, 4.301, 11.563], [-2.985, 1.716, 11.559], [-4.474, 4.302, 11.564], [-0.006, 1.729, 11.539], [-1.483, 4.308, 11.503], [-10.444, 0.866, 11.558], [-11.933, 3.447, 11.564], [-7.464, 0.853, 11.541], [-8.942, 3.441, 11.502], [-4.464, 0.854, 11.54], [-5.966, 3.442, 11.539], [-1.487, 0.865, 11.553], [-2.987, 3.44, 11.505], [-13.424, 0.864, 11.488], [0.005, 3.448, 11.564], [-11.963, 5.195, 12.928], [-13.419, 2.526, 12.932], [-8.994, 5.104, 12.941], [-10.387, 2.65, 12.945], [-5.959, 5.221, 12.93], [-7.433, 2.549, 12.929], [-2.929, 5.098, 12.948], [-4.507, 2.555, 12.929], [0.023, 5.204, 12.928], [-1.534, 2.643, 12.942], [-3.56, 0.704, 15.141], [-3.427, 3.275, 15.035], [-5.981, 1.861, 15.005], [-8.422, 0.715, 15.153], [-5.991, 4.417, 15.177], [-8.525, 3.282, 15.032], [-11.026, 1.882, 15.142], [-13.433, 0.689, 15.005], [-10.886, 4.48, 15.047], [-13.435, 3.3, 15.193], [-0.955, 1.841, 15.148], [-1.05, 4.44, 15.033], [-1.914, 0.618, 17.458], [-1.891, 3.2, 17.46], [-4.397, 1.942, 17.464], [-6.845, 0.619, 17.478], [-4.372, 4.51, 17.467], [-6.9, 3.193, 17.461], [-9.369, 1.943, 17.46], [-11.856, 0.621, 17.467], [-9.347, 4.528, 17.463], [-11.828, 3.219, 17.472], [-14.306, 1.94, 17.482], [-14.361, 4.534, 17.463], [-0.311, 0.633, 19.783], [-0.311, 3.217, 19.783], [-2.798, 1.925, 19.783], [-5.284, 0.633, 19.783], [-2.798, 4.509, 19.783], [-5.284, 3.217, 19.783], [-7.77, 1.925, 19.783], [-10.256, 0.633, 19.783], [-7.77, 4.509, 19.783], [-10.256, 3.217, 19.783], [-12.742, 1.925, 19.783], [-12.742, 4.509, 19.783], [-3.626, 0.633, 22.05], [-3.626, 3.217, 22.05], [-6.112, 1.925, 22.05], [-8.599, 0.633, 22.05], [-6.112, 4.509, 22.05], [-8.599, 3.217, 22.05], [-11.085, 1.925, 22.05], [-13.571, 0.633, 22.05], [-11.085, 4.509, 22.05], [-13.571, 3.217, 22.05], [-1.14, 1.925, 22.05], [-1.14, 4.509, 22.05]]}, "work_of_adhesion_is_capped": "The calculated work to part is larger than the metal's own work of cohesion, so the work of adhesion is the latter. The work to part is the interface's, and a margin of under about 0.1 J/m² doesn't settle which would break first.", "notes_on_the_results": {"warnings": ["By PET-MAD's energies of known phases, these two would react, by 0.10 eV an atom. This is their contact before any new phase has grown."]}, "run_times": ["search of a film's placings with PET-MAD (138 atoms): 73 s on 16 vCPUs (Intel Xeon).", "r²SCAN+rVV10 relaxation of a slab, 5 runs (48 to 138 atoms): 30 to 484 s each on 16 vCPUs (AMD EPYC)."]}